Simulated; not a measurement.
{"formula": "BaTi8O16", "space_group": "I-4", "property": "Bader charges", "method": {"name": "r²SCAN+U (U = 1.4 eV on Ti), with Bader's analysis of the density", "program": "our DFT code", "known_error": "In our tests on over 100 crystals, our DFT code's and VASP's mean charges of an element differed by 0.01 e in the median, and by about 0.3 e at most, in perchlorates, where our DFT code's match a calculation with all the electrons."}, "notes": ["Sites are numbered by element in the order of the structure's list, and are given only where an element's atoms differ by 0.05 e or more.", "A Bader charge is not an oxidation state: in a salt it's usually smaller, and in an alloy it also counts how the atoms share the space.", "Our own script averages the atoms' charges, and gives any maximum of the density on a bond between two like atoms of a non-metal or metalloid to those atoms.", "The remaining notes are on the crystal's structure and ground state.", "r²SCAN+U can choose the wrong magnetic order, or give one to a crystal that really has none.", "A U can give moments to a compound with one d electron that really has none, as it does the metal SrVO₃, and VO₂, whose ions really pair.", "With a U, an order of the d orbitals can distort a crystal far more than it really does."], "structure": {"cell": {"a": 14.339, "c": 5.965}, "sites": [["Ba", "2a", 0, 0, 0], ["Ba", "2c", 0, 0.5, 0.25], ["Ti", "8g", 0.0876, 0.2332, 0.5001], ["Ti", "8g", 0.0906, 0.7361, 0.7551], ["Ti", "8g", 0.0943, 0.2457, 0.0023], ["Ti", "8g", 0.095, 0.7448, 0.2469], ["O", "8g", 0.0207, 0.6773, 0.9963], ["O", "8g", 0.0229, 0.1778, 0.2453], ["O", "8g", 0.0231, 0.6806, 0.5049], ["O", "8g", 0.0249, 0.1781, 0.7543], ["O", "8g", 0.143, 0.313, 0.2532], ["O", "8g", 0.1453, 0.8182, 0.9866], ["O", "8g", 0.1483, 0.3084, 0.7457], ["O", "8g", 0.1492, 0.812, 0.5129]], "relaxed_in": "r²SCAN+U (U = 1.4 eV on Ti)", "starting_structure": "a calculated one from the Alexandria database"}, "values": {"mean_charges_e": {"Ba": 1.73, "Ti": 2.31, "O": -1.26}, "charges_of_unlike_sites_e": {"Ti1": 2.38, "Ti2": 2.36, "Ti3": 2.37, "Ti4": 2.12}, "mean_basin_volumes_Å3": {"Ba": 26.6, "Ti": 7.1, "O": 13.6}}, "ground_state": {"method": "r²SCAN+U", "program": "our DFT code", "energy_above_hull_meV_per_atom": 4, "magnetic_order": "antiferromagnetic", "kind_of_order_is_decided_in_this_method": false}, "notes_on_the_results": {"notes": ["The basins leave out 2% of the cell, where the density is under 0.001 electrons per bohr³.", "The remaining notes are on the crystal's structure and ground state.", "The crystal's relaxation began in space group I4_1/a with 50 atoms in the primitive cell, and didn't keep that symmetry.", "Against the structure on which the magnetic orders were first compared, the lowest one's relaxation shifts atoms by up to 0.07 Å."]}, "run_times": {"this_property": ["Our DFT code, r²SCAN+U single point with Bader charges (100 atoms, 96 k-points, spin-polarised): 41 min on 32 vCPUs (Intel Xeon)."]}}